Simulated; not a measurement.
{"formula": "ScAl7N8", "space_group": "Cm", "property": "point defect", "of": {"defect": "Al on Sc's site"}, "method": {"name": "HSE06 supercell at one k-point, with the atoms relaxed from where r²SCAN left them after a search in PBEsol, and corrected for its size", "program": "VASP 6.6.1, with our DFT code for the band gap and the permittivities, and pydefect 0.10.1 for the correction", "known_error": "This sort of defect wasn't checked systematically, but donors' levels deeper than 0.1 eV were 0.3 eV from measured ones on average, and anion vacancies' 0.5 eV; those tests had no relaxation in the hybrid."}, "notes": ["Charges from +2 to −2 were calculated, in a supercell of 64 atoms whose images lie 9.8 Å apart. There, at one mean-value k-point, away from Γ, VASP relaxed 22 defect structures with PBEsol, and then, with r²SCAN, the best at each charge that the defect held. A relaxation stops, often at its first step in the second functional, once it is predicted to gain under 4 meV more in the first or 8 meV in the second, and that gain is counted. One that runs out of steps may have up to 50 meV left. The size correction (after Kumagai and Oba) uses a static permittivity of 8.4 to 10.0 by axis.", "An electron that might trap itself beside it wasn't sought. Only the nearest neighbours are listed, so longer bonds may be left out.", "The remaining notes are on the crystal's structure and ground state.", "The gap in r²SCAN is typically 20 to 30% too narrow, by our tests."], "caution": "Some of these results are doubtful; see the notes after them.", "structure": {"cell": {"a": 10.037, "b": 6.321, "c": 7.426, "beta": 132.42}, "sites": [["Sc", "2a", 0, 0, 0], ["Al", "2a", 0.0914, 0, 0.6677], ["Al", "2a", 0.5068, 0, 0.0055], ["Al", "2a", 0.5827, 0, 0.6645], ["Al", "4b", 0.2544, 0.253, 0.5017], ["Al", "4b", 0.3413, 0.2476, 0.1728], ["N", "2a", 0.2063, 0, 1.0004], ["N", "2a", 0.2828, 0, 0.6683], ["N", "2a", 0.7004, 0, 0.0034], ["N", "2a", 0.762, 0, 0.6476], ["N", "4b", 0.0329, 0.2643, 0.1804], ["N", "4b", 0.4455, 0.2523, 0.5033]], "relaxed_in": "r²SCAN", "starting_structure": "an ordered model of a disordered alloy, made by putting other elements into a structure from the Materials Project or the Crystallography Open Database and relaxing it with the learned potential PET-OMat"}, "values": {"host_band_gap_eV": 5.38, "stable_charges": [0], "transition_levels": []}, "ground_state": {"method": "r²SCAN", "program": "our DFT code", "energy_above_hull_meV_per_atom": 84, "magnetic_order": "none"}, "notes_on_the_results": {"notes": ["VASP then relaxed the perfect cell and five of the defect's structures in HSE06, on the same lattice. The perfect cell's atoms moved by up to 0.01 Å, which gained 0.00 eV, and the defect's structures were given the same moves beforehand. The valence-band top is the perfect cell's highest level, moved by r²SCAN's step from its k-point to the true top. The gap of 5.38 eV is HSE06's by our DFT code on r²SCAN's structure, plus the 0.03 eV by which relaxing widened it at the cell's k-point.", "With r²SCAN, VASP also ran the states that are stable or nearly so in a larger supercell, of 128 atoms whose images lie 11.9 Å apart, but at a charge of +1, a carrier that was held in the first cell didn't stay localised there. So they all keep the first cell's energies, of which that state's is less sure than usual.", "The defect is neutral at every Fermi level, with no level found in the gap. No positive state was found to be stable in the gap. No negative state was found to be stable in the gap (though the crossing (0/−1) lies only 0.25 eV inside the conduction band).", "Counting from the valence-band top, the study from r²SCAN's energies, in HSE06's gap of 5.35 eV on r²SCAN's structure, has (+1/0) at 0.15 eV. That study's energy at a charge of +1 isn't plain r²SCAN's, whose self-interaction tends to spread a carrier. The trapped hole's energy is taken from its orbital, as calculated in the same structure without that carrier. Not all of that study's levels are settled.", "At a charge of 0, it has 4 N at 1.89 Å, where Sc had 4 N at 2.02 to 2.06 Å.", "In HSE06 some of the charge is in a band at a charge of +1, so that state is left out.", "The defect's own relaxation in HSE06 gained 0.01 eV at +2, 0.01 eV at 0, 0.01 eV at −1 and 0.01 eV at −2.", "These further numbers aren't settled. A state at a charge of +1 isn't counted, since some of the charge is in a band. If it is counted, then by HSE06's own states, at +2, +1, 0, −1 and −2, (+1/0) lies 0.11 eV above the valence-band top. The energy of so spread a hole depends on the cell. At its one k-point, the perfect crystal's highest filled level lies 0.02 eV below the valence-band top, and the hole gains up to 0.19 eV by exchange with itself.", "HSE06 often makes so wide a gap too narrow, by a few tenths of an eV or, in the widest, by over 2 eV, so levels may lie further from one edge or both than is given, and one just inside the true gap may be missed."]}, "run_times": {"this_property": ["Our DFT code, r²SCAN single point (16 atoms, 63 k-points): 8 s on 4 vCPUs (AMD EPYC).", "Our DFT code, HSE06 single point with band energies (16 atoms, 32 k-points, bands at 3 k-points): 47 s on 16 vCPUs (AMD EPYC).", "Our DFT code, r²SCAN single point with band energies (16 atoms, 108 k-points, bands at 4 k-points): 12 s on 4 vCPUs (AMD EPYC).", "Our DFT code, r²SCAN DFPT Γ-point phonons, permittivity and Born charges with their ground state (16 atoms, 63 k-points, 63-point k-mesh for the density and further k-points of its own for the field's response): 95 s on 16 vCPUs (Intel Xeon).", "pydefect, finite-size charge corrections, 34 runs: 2 to 4 s each on 4 vCPUs, summing to 79 s.", "Its runs, timed or not, include those on the perfect crystal, and the semilocal search for the defect's structures."]}}